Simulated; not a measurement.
{"formula": "Sr2RhTiO6", "space_group": "Fm-3m", "property": "magnetic ground state among collinear orders", "method": {"name": "r²SCAN", "program": "dft", "known_error": "On oxides and halides that come out as metals without a U in our tests, it told rightly whether a magnet has a net moment or is an antiferromagnet in 25 of 44, and gave moments to 32 of 38 that have no magnetic order. Its competing phases and elements may have used any of our builds. Put on one zero, their energies agreed within 0.13 meV per atom in nine of ten, but about one magnetic run in fifty ended in another state."}, "notes": ["The moments are spins alone, and a site's is that within a sphere whose radius is about 0.4 of its atom's shortest bond. That holds only a third to three quarters of a 4d or 5d ion's spin.", "Without a U, r²SCAN can turn an insulating oxide or halide with moments into a metal.", "r²SCAN can give a metal moments that are too large, or that the real one lacks, and can choose the wrong order."], "caution": "Some of these results are doubtful; see the notes after them.", "structure": {"cell": {"a": 7.82}, "sites": [["Sr", "8c", 0.25, 0.25, 0.25], ["Rh", "4a", 0, 0, 0], ["Ti", "4b", 0.5, 0.5, 0.5], ["O", "24e", 0.2521, 0, 0]], "relaxed_in": "r²SCAN", "starting_structure": "a calculated one from the Alexandria database"}, "values": {"magnetic_order": "ferromagnetic", "kind_of_order_is_decided_in_this_method": true, "net_moment_μB_per_formula_unit": 1.0, "magnetisation_T": 0.097, "site_moments_μB": {"Rh": 0.48, "Ti": -0.04, "O": 0.07}, "spin_polarisation_at_fermi_level_percent": -95, "whole_band_gap_of_the_insulating_spin_eV": 1.66, "list_of_orders": [{"order": "parallel spins", "energy_meV_per_magnetic_atom": 0}, {"order": "spins opposed in 1/4 of the Rh–Rh pairs at 5.53 Å", "energy_meV_per_magnetic_atom": 21}, {"order": "spins opposed in half of the Rh–Rh pairs at 5.53 Å (0.3 μB on Rh)", "energy_meV_per_magnetic_atom": 27}, {"order": "no moments", "energy_meV_per_magnetic_atom": 32}]}, "ground_state": {"method": "r²SCAN", "program": "dft", "energy_above_hull_meV_per_atom": 0}, "notes_on_the_results": {"notes": ["By their coarse meshes of k-points, the list's energies can be several meV off.", "The polarisation is averaged over about 0.1 eV, and is negative since it favours the minority spin.", "This is the lowest state found from 15 collinear starts. The list's distances and energies, per Rh, are from rougher runs with fewer k-points, on the structure relaxed from parallel spins. With the full k-points, and relaxed only where that promised a gain, the best other state of short period (spins opposed in half of the pairs at 5.53 Å) lies 25 meV per Rh higher. An order that turns over less often, as with two layers up and two down, or unevenly, as with one spin in four, lies closer to parallel spins, at +17.3 meV per Rh with the full k-points, but isn't counted as the best other state.", "The Rh ions lie on a symmetry axis and, by a rough count from the net moment, may have their d level partly filled. Uniform strains that split it led to no clearly lower state, but no run started from a Jahn–Teller distortion that alternates from ion to ion. So r²SCAN could have missed a gap that needs such a distortion, or an order of the orbitals or charges.", "It is a half-metal, with its gap in the majority spin.", "The ground state leaves out spin–orbit coupling, which is strong on Rh, and can change or remove the moments, and with them the order and any gap."]}}